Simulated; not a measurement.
{"material": "NbSiAs", "space_group": "P4/nmm (129)", "method": "Plane-wave PAW DFT in our DFT code, on a perfect, fully ordered crystal, which may really be disordered, or stable only at another pressure or temperature. The main method, r²SCAN, relaxed it at 0 K within its space group, and searched its primitive cell for a lower electronic or magnetic state. Its Fermi surface is in r²SCAN, PBEsol, LAK (the meta-GGA of Lebeda, Aschebrock and Kümmel), HSE06 and r²SCAN with spin–orbit coupling, all from that structure and any moments, with no further search. Spin–orbit coupling is left out unless it's named. The interpolated bands were cut into sheets at a row of energies, for a thermal mean at 295 K, and Chambers's formula was summed over the electrons' semiclassical orbits on them, without magnetic breakdown. Except in any section on phonons, the scattering isn't calculated. Every state is assumed to have either the same mean free path λ or the same relaxation time, whose size then cancels from the weak-field Hall coefficient.", "definitions": "The Hall tensor R is that of E = (R B) × J, and is negative for electrons. Its mean is a third of its trace. The Hall density is 1/|eR|, from that mean, and counts the carriers only for a single round pocket. ρλ is the resistivity times an equal path, and its mean is that of the mean conductivity. The Hall mobility is the size of the mean R over the mean resistivity, so in an anisotropic metal it mixes directions. It's left out where the anisotropy is extreme, or puts it above the mobility for every choice of axes. The ballistic conductance is per area of the named plane. x lies along a, y in the plane of a and b, and z at right angles to both.", "tests": "Our tests, as shares of a Hall tensor's largest component (or of 0.5e-10 m³/C, if that is more), for assumed scattering: in the main method, finer meshes and sheets moved about 4,000 metals' tensors at 0 K by a median 0.3%, about one in 100 by over 10%, and the worst by 56%. Our own sum over the triangles stands in for the orbits where the usual sheets failed, where ρλ differs over tenfold between directions, or where the tensors at 0 and 295 K lie very far apart. In PBEsol, VASP with BoltzTraP2 repeated 131 cells of up to 8 atoms within a median 2.5% for equal paths and 5% for equal times, though a tenth were over about 20% off, and the worst 73%. The finer settings moved the mean transverse magnetoresistance at 100 T nm by a median 0.3% of itself and up to 20%, where it's over 0.001%. HSE06's k-mesh is twice as coarse as the others', and neither it nor the phonons' meshes were tested.", "lab_check": "Our Hall coefficients missed their lab check, which was fixed beforehand for equal paths. In 15 nonmagnetic compounds at room temperature, two of them silicides and none an aluminide, the main method's differed from the measured ones by a median 59%, with one sign wrong, and 5 of 14 elements' signs were wrong too. For equal times the compounds' differed by 57%, with no sign wrong. With the phonons' own scattering they differed by 39%, with no sign wrong, in the 14 that gave a value. Most of the measurements are of films or were read off figures, and three doubtful ones were left out. Other studies of three of our worst misses, which we looked for only afterwards, differ from those used by up to tenfold and lie nearer to ours, so these figures may overstate our errors up to twofold.", "doubts": ["Some of these results are doubtful; see the notes after them."], "with_the_phonons'_scattering": "Its phonons weren't calculated, so its stability is unchecked too.", "Hall_coefficient_at_295_K_for_assumed_scattering_1e-10_m3_C": {"r²SCAN": {"equal_mean_free_paths": {"field along a": -8.56, "field along c": 17.6, "mean": 0.157}, "equal_relaxation_times": {"field along a": -11.9, "field along c": -12.4, "mean": -12.1}}, "PBEsol": {"equal_mean_free_paths": {"field along a": -2.71, "field along c": 21.5, "mean": 5.35}, "equal_relaxation_times": {"field along a": -12.8, "field along c": -8.8, "mean": -11.4}}, "LAK": {"equal_mean_free_paths": {"field along a": -7.72, "field along c": 14.5, "mean": -0.31}, "equal_relaxation_times": {"field along a": -12.2, "field along c": -13.0, "mean": -12.5}}, "HSE06": {"equal_mean_free_paths": {"field along a": -9.87, "field along c": 21.2, "mean": 0.48}, "equal_relaxation_times": {"field along a": -14.4, "field along c": -11.1, "mean": -13.3}}, "r²SCAN with spin–orbit coupling": {"equal_mean_free_paths": {"field along a": -2.46, "field along c": 14.1, "mean": 3.06}, "equal_relaxation_times": {"field along a": -13.7, "field along c": -27.9, "mean": -18.4}}}, "its_mean_for_equal_paths": {"sign": "The methods disagree on its sign.", "range_across_methods_1e-10_m3_C": 5.66, "as_percent_of_their_mean_size": 300.0, "equal_times_give_the_opposite_sign_in": ["r²SCAN", "PBEsol", "HSE06", "r²SCAN with spin–orbit coupling"]}, "by_band_in_r²SCAN_for_equal_paths": {"about": "The bands near the Fermi level, upwards in energy, but for those with next to no part. Two that a screw axis sticks together on a face of the zone count as one.", "bands": [{"percent_of_the_conductivity": 50.8, "part_of_the_mean_Hall_coefficient_1e-10_m3_C": 33.3}, {"percent_of_the_conductivity": 49.2, "part_of_the_mean_Hall_coefficient_1e-10_m3_C": -33.2}]}, "magnetoresistance": {"about": "The rise of the resistivity in a field, in % and to no finer than 0.001, for equal paths. It depends only on the field times the path. A mean is over fields and currents along x, y and z. These values have no lab check.", "transverse_mean": {"r²SCAN": {"100 T nm": 6.0, "1000 T nm": 160.0}, "PBEsol": {"100 T nm": 6.0, "1000 T nm": 160.0}, "LAK": {"100 T nm": 5.7, "1000 T nm": 150.0}, "HSE06": {"100 T nm": 6.5, "1000 T nm": 180.0}, "r²SCAN with spin–orbit coupling": {"100 T nm": 5.0, "1000 T nm": 160.0}}, "longitudinal_mean": {"r²SCAN": {"100 T nm": 2.5, "1000 T nm": 28.0}, "PBEsol": {"100 T nm": 2.3, "1000 T nm": 24.0}, "LAK": {"100 T nm": 2.4, "1000 T nm": 27.0}, "HSE06": {"100 T nm": 2.6, "1000 T nm": 28.0}, "r²SCAN with spin–orbit coupling": {"100 T nm": 1.7, "1000 T nm": 23.0}}, "in_r²SCAN_at_100_T_nm": {"field along x": {"current along x": 2.4, "current along y": 4.4, "current along z": 7.7}, "field along y": {"current along x": 4.4, "current along y": 2.4, "current along z": 7.7}, "field along z": {"current along x": 5.9, "current along y": 5.9, "current along z": 2.6}}}, "Fermi_surface": {"r²SCAN": {"rho_lambda_1e-16_ohm_m2": {"along a": 44.2, "along c": 54.8, "mean": 47.2}, "mean_speed_1e5_m_s": 4.59, "ballistic_conductance_1e15_S_m2": {"(001)": 0.136, "(100)": 0.163, "(110)": 0.163, "(101)": 0.163, "(111)": 0.163}}, "PBEsol": {"rho_lambda_1e-16_ohm_m2": {"along a": 44.1, "along c": 57.7, "mean": 47.9}, "mean_speed_1e5_m_s": 4.19, "ballistic_conductance_1e15_S_m2": {"(001)": 0.13, "(100)": 0.163, "(110)": 0.161, "(101)": 0.163, "(111)": 0.161}}, "LAK": {"rho_lambda_1e-16_ohm_m2": {"along a": 42.7, "along c": 50.3, "mean": 45.0}, "mean_speed_1e5_m_s": 4.74, "ballistic_conductance_1e15_S_m2": {"(001)": 0.146, "(100)": 0.169, "(110)": 0.169, "(101)": 0.171, "(111)": 0.17}}, "HSE06": {"rho_lambda_1e-16_ohm_m2": {"along a": 45.6, "along c": 53.8, "mean": 48.0}, "mean_speed_1e5_m_s": 5.18, "ballistic_conductance_1e15_S_m2": {"(001)": 0.137, "(100)": 0.16, "(110)": 0.158, "(101)": 0.16, "(111)": 0.158}}, "r²SCAN with spin–orbit coupling": {"rho_lambda_1e-16_ohm_m2": {"along a": 49.3, "along c": 64.6, "mean": 53.5}, "mean_speed_1e5_m_s": 4.39, "ballistic_conductance_1e15_S_m2": {"(001)": 0.118, "(100)": 0.145, "(110)": 0.147, "(101)": 0.145, "(111)": 0.145}}}, "at_0_K": {"Hall_coefficient_1e-10_m3_C": {"r²SCAN": {"equal_mean_free_paths": {"field along a": -6.74, "field along c": 35.1, "mean": 7.19}, "equal_relaxation_times": {"field along a": -12.8, "field along c": -10.8, "mean": -12.1}}, "PBEsol": {"equal_mean_free_paths": {"field along a": 17.3, "field along c": 41.4, "mean": 25.3}, "equal_relaxation_times": {"field along a": -7.03, "field along c": -6.16, "mean": -6.74}}, "LAK": {"equal_mean_free_paths": {"field along a": -5.52, "field along c": 27.2, "mean": 5.39}, "equal_relaxation_times": {"field along a": -12.5, "field along c": -12.0, "mean": -12.3}}, "HSE06": {"equal_mean_free_paths": {"field along a": -7.05, "field along c": 32.5, "mean": 6.14}, "equal_relaxation_times": {"field along a": -15.0, "field along c": -10.1, "mean": -13.4}}, "r²SCAN with spin–orbit coupling": {"equal_mean_free_paths": {"field along a": 11.9, "field along c": 32.2, "mean": 18.6}, "equal_relaxation_times": {"field along a": -10.6, "field along c": -29.1, "mean": -16.7}}}, "largest_change_of_a_component_with_finer_meshes_and_sheets_in_r²SCAN": {"equal_mean_free_paths": {"1e-10_m3_C": 0.026, "percent_of_the_largest_component": 0.1}, "equal_relaxation_times": {"1e-10_m3_C": 0.038, "percent_of_the_largest_component": 0.3}}}, "copper_calculated_likewise": {"Hall_coefficient_at_295_K_1e-10_m3_C": {"with_the_phonons'_scattering": {"r²SCAN": -0.399, "PBEsol": -0.389, "RPBE": -0.477}, "equal_mean_free_paths": {"r²SCAN": -0.357, "PBEsol": -0.358, "LAK": -0.35, "HSE06": -0.375}, "equal_relaxation_times": {"r²SCAN": -0.452, "PBEsol": -0.453, "LAK": -0.444, "HSE06": -0.472}}, "transverse_magnetoresistance_at_100_T_nm_percent": {"r²SCAN": 0.027, "PBEsol": 0.027, "LAK": 0.027, "HSE06": 0.028}}, "structure_in_r²SCAN": {"conventional_cell": {"lengths_A": [3.5033, 3.5033, 7.9198], "angles_deg": [90.0, 90.0, 90.0]}, "primitive_vectors_A": [[3.5033, 0.0, 0.0], [0.0, 3.5033, 0.0], [0.0, 0.0, 7.9198]], "fractional_sites": [["Nb", 0.5, 0.0, 0.2543], ["Nb", 0.0, 0.5, 0.7457], ["Si", 0.0, 0.0, 0.0], ["Si", 0.5, 0.5, 0.0], ["As", 0.5, 0.0, 0.6132], ["As", 0.0, 0.5, 0.3868]]}, "notes_on_the_results": {"doubts": ["The mean Hall coefficient's sign depends on the scattering: r²SCAN's for equal paths is the opposite of that for equal times, and so may be wrong.", "In r²SCAN its bands' parts of the mean Hall coefficient for equal paths nearly cancel, so unequal scattering could change even its sign."]}, "run_times": ["r²SCAN relaxation of the crystal, with a search for lower electronic states, in our DFT code (6 atoms): 41 s on 32 vCPUs (AMD EPYC).", "r²SCAN Fermi sheets at 295 K, with their orbits in a magnetic field, in our DFT code (6 atoms): 109 s on 16 vCPUs (Intel Xeon).", "r²SCAN Fermi sheets at 0 K, with their orbits in a magnetic field, in our DFT code, 2 runs (6 atoms): 14 to 33 s each on 16 vCPUs (AMD EPYC, Intel Xeon).", "PBEsol Fermi sheets at 295 K, with their orbits in a magnetic field, in our DFT code (6 atoms): 99 s on 16 vCPUs (Intel Xeon).", "PBEsol Fermi sheets at 0 K, with their orbits in a magnetic field, in our DFT code (6 atoms): 19 s on 16 vCPUs (AMD EPYC).", "LAK Fermi sheets at 295 K, with their orbits in a magnetic field, in our DFT code (6 atoms): 75 s on 16 vCPUs (AMD EPYC).", "LAK Fermi sheets at 0 K, with their orbits in a magnetic field, in our DFT code (6 atoms): 14 s on 16 vCPUs (AMD EPYC).", "HSE06 Fermi sheets at 295 K, with their orbits in a magnetic field, in our DFT code (6 atoms): 96 s on 16 vCPUs (AMD EPYC).", "HSE06 Fermi sheets at 0 K, with their orbits in a magnetic field, in our DFT code (6 atoms): 20 s on 16 vCPUs (AMD EPYC).", "r²SCAN with spin–orbit coupling Fermi sheets at 295 K, with their orbits in a magnetic field, in our DFT code (6 atoms): 103 s on 16 vCPUs (Intel Xeon).", "r²SCAN with spin–orbit coupling Fermi sheets at 0 K, with their orbits in a magnetic field, in our DFT code (6 atoms): 59 s on 16 vCPUs (Intel Xeon)."]}